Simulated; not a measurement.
{"formula": "Na2Ti(PO4)2", "space_group": "P-3", "property": "spin–orbit splittings at the band edges", "method": {"name": "r²SCAN with spin–orbit coupling", "program": "dft", "known_error": "In our tests on 11 semiconductors with no atom heavier than tellurium, r²SCAN's split-off energies were typically 5% under the measured ones (in Carrier and Wei, arXiv:cond-mat/0403409), while its gaps are usually too narrow, and its spin splittings have had only one test against measurement (Sakano et al., arXiv:1205.3005)."}, "notes": ["The bands, and so the gap, were made self-consistent with spin–orbit coupling, with no atom moved.", "The crystal has an inversion, which with time reversal keeps every level twofold, so no band's spins are split.", "Coordinates of k are in the reciprocal axes of the conventional cell.", "The remaining notes are on the crystal's structure and ground state.", "In a wide-gap oxide of Ti, V, Nb, Ta, Mo or W, the gap in r²SCAN is typically 0 to 15% below the measured edge of absorption, by our tests."], "structure": {"cell": {"a": 4.867, "c": 8.249}, "sites": [["Na", "2d", "1/3", "2/3", 0.3473], ["Ti", "1a", 0, 0, 0], ["P", "2d", "1/3", "2/3", 0.7985], ["O", "2d", "1/3", "2/3", 0.6163], ["O", "6g", 0.0557, 0.3495, 0.862]], "relaxed_in": "r²SCAN", "starting_structure": "a calculated one, made by putting other elements into a structure from the Materials Project or the Crystallography Open Database and relaxing it with the learned potential PET-OMat"}, "values": {"r²SCAN_gap_without_the_coupling_eV": 3.36, "r²SCAN_gap_with_the_coupling_eV": 3.35, "valence_top_at": "near k = (0.33, 0.33, 0.12)", "conduction_bottom_at": "L", "valence_spin_splitting_meV": 0, "valence_spin_splitting_coefficient_α_eV_Å": 0, "conduction_spin_splitting_meV": 0, "conduction_spin_splitting_coefficient_α_eV_Å": 0}, "ground_state": {"method": "r²SCAN", "program": "dft", "energy_above_hull_meV_per_atom": 16, "magnetic_order": "none"}, "notes_on_the_results": {"notes": ["Without the coupling, neither edge is a threefold level that lies clear of the other bands, so no split-off energy is given."]}, "run_times": {"this_property": ["r²SCAN+SOC single point with band energies (13 atoms, 75 k-points, with a search for the band edges over many further k-points): 14 s on 16 vCPUs (Intel Xeon)."]}}